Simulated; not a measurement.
{"formula": "BaTi6O11", "space_group": "Cmc2_1", "property": "effective masses", "method": {"name": "r²SCAN+U without spin–orbit coupling or phonons, as the bare bands' conductivity masses, averaged over each edge's carriers at 300 K", "program": "The DFT code and BoltzTraP2 26.3.1"}, "notes": ["A carrier's mass is the harmonic mean over directions.", "The distance to the next band is the least at one k-point, among the states within 0.1 eV of the edge.", "The moments are held in their order, which a real crystal may have lost at 300 K. Another order, even of nearly the same energy, can halve or double a heavy mass.", "Values are capped at 50 mₑ. A heavier mass is only rough, and the interpolation's noise can make it far too light.", "These masses can depend strongly on the U, and with the same U two codes differed by a quarter in one of our tests. Real carriers in such a crystal may hop as small polarons, which are left out.", "Coordinates of k are in the reciprocal axes of the conventional cell.", "The remaining notes are on the crystal's structure and ground state.", "r²SCAN+U can choose the wrong magnetic order, or give one to a crystal that really has none.", "A U can give moments to a compound with one d electron that really has none, as it does the metal SrVO₃, and VO₂, whose ions really pair."], "caution": "Some of these results are doubtful; see the notes after them.", "values": {"electron_mass_mₑ": 2.7, "electron_masses_by_direction_mₑ": {"along b": 1.2, "along a": 4.3, "along c": 31}, "electron_density_of_states_mass_mₑ": 2.7, "effective_density_of_conduction_states_at_300_K_per_cm3": 1.1e+20, "conduction_bottom_at": "zone-boundary point k = (1, 0, 0)", "distance_to_the_next_conduction_band_of_its_spin_eV": 0.07, "hole_mass_mₑ": 9.5, "hole_masses_by_direction_mₑ": {"along b": 3.3, "along a": "over 50", "along c": "over 50"}, "hole_density_of_states_mass_mₑ": 9.3, "effective_density_of_valence_states_at_300_K_per_cm3": 7.1e+20, "valence_top_at": "near k = (0.63, 0, 0.5)", "distance_to_the_next_valence_band_of_its_spin_eV": 0.02}, "structure": {"cell": {"a": 11.847, "b": 10.112, "c": 14.194}, "sites": [["Ba", "4a", 0, 0.0724, -0.0043], ["Ba", "4a", 0, 0.4052, 0.1708], ["Ti", "4a", 0, 0.2672, 0.5764], ["Ti", "4a", 0, 0.4097, 0.9107], ["Ti", "8b", 0.1279, 0.1762, 0.7572], ["Ti", "8b", 0.1243, 0.3166, 0.3943], ["Ti", "8b", 0.233, 0.0645, 0.2285], ["Ti", "8b", 0.2423, 0.2525, 0.0749], ["Ti", "8b", 0.2446, 0.4313, 0.9264], ["O", "4a", 0, 0.1298, 0.6745], ["O", "4a", 0, 0.2488, 0.8381], ["O", "4a", 0, 0.2592, 0.3253], ["O", "4a", 0, 0.4109, 0.4817], ["O", "8b", 0.1304, 0.1683, 0.498], ["O", "8b", 0.1241, 0.3371, 1.0016], ["O", "8b", 0.1297, 0.4981, 0.3318], ["O", "8b", 0.1364, 0.1514, 0.1491], ["O", "8b", 0.1373, 0.3407, 0.6605], ["O", "8b", 0.1446, 0.0133, 0.8294], ["O", "8b", 0.2512, 0.1047, 0.6681], ["O", "8b", 0.2432, 0.3984, 0.4844], ["O", "8b", 0.2514, 0.2178, 0.3253]], "relaxed_in": "r²SCAN+U (U = 1.4 eV on Ti)", "starting_structure": "a calculated one from the Materials Project"}, "ground_state": {"method": "r²SCAN+U", "program": "dft", "energy_above_hull_meV_per_atom": 24, "magnetic_order": "antiferromagnetic"}, "notes_on_the_results": {"notes": ["The valence band comes within 0.02 eV of its top at the zone-boundary point k = (1, 0, 0) too.", "Holes, whose edge lies at a point near k = (0.63, 0, 0.5): 3.28 mₑ along b, 110 along a and 840 along c, with a harmonic mean of 9.52. Their band comes within 0.02 eV of that edge at the zone-boundary point k = (1, 0, 0), where the gap counts as direct. Their density-of-states mass, with all bands and valleys, is 9.28 mₑ. At the edge's own wavevector, the next band of its spin lies 0.15 eV lower. Among the states within 0.1 eV of the edge, that vertical distance falls to about 0.02 eV.", "The gap of these bands, 0.65 eV, is well under HSE06's, 1.23, but HSE06 can overstate the gaps of such compounds, so either may be the nearer."], "on_the_method": {"known_error": "We have no test on magnets or on bands as narrow as its holes', whose masses depend strongly on the functional and the U, and whose real carriers often hop as small polarons."}}, "run_times": {"this_property": ["r²SCAN+U single point with band energies, 6 runs (72 atoms, 48 k-points, spin-polarised): from 95 s (bands at 1 k-point) to 20 min (bands at 320 k-points) on 16 vCPUs (AMD EPYC), summing to 55 min.", "BoltzTraP2, band interpolation and Boltzmann transport (72 atoms, 28 bands, 168 irreducible k-points): 8 s on 4 vCPUs (AMD EPYC).", "Together these used 15 vCPU-hours."]}}